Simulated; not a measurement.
{"formula": "RbF", "space_group": "Fm-3m", "property": "a U for most anions' p and metals' d shells, and the gap", "method": {"name": "ACBN0, starting from the crystal as relaxed in r²SCAN", "program": "Octopus 16.4; Quantum ESPRESSO 7.5", "run_in": "PBEsol+U by ACBN0", "as_run": ["Octopus calculated a U, less its J, for each shell below, from its own orbitals and occupations by ACBN0, self-consistently in PBEsol, without spin or spin–orbit coupling and with no atom moved."], "by_quantity": ["band gap: PBEsol with ACBN0's U's"], "in_general": "ACBN0 gives most anions' p shells and most metals' filled or filling d shells a U, from their Hartree–Fock energy, self-consistently in PBEsol without spin–orbit coupling. Its orbitals aren't orthogonalised, which can change gaps by 1 eV. A magnet starts from its ground state's order, and its orbitals' states aren't searched. On 67 crystals, four magnetic, our tests missed measured gaps by 0.5 eV on average, and by up to 2.4. Octopus calculates the U's and the bands, and Quantum ESPRESSO checks the gap with the same U's. Our own scripts read the gaps from them."}, "notes": ["Octopus calculated a U, less its J, for each shell below, from its own orbitals and occupations by ACBN0, self-consistently in PBEsol, without spin or spin–orbit coupling and with no atom moved.", "Hubbard U: F 2p 8.70 eV. No other shell gets one. A state counts towards a U by its share on that shell, so the U is smaller, often by half, where the shell's band mixes with another.", "The band edges were sought on the k-mesh, and at the ground state's own edges and nearest valleys."], "values": {"band_gap_by_ACBN0_in_eV": 8.67, "mean_U_of_the_most_electronegative_anion's_p_shell_by_ACBN0_in_eV": 8.7}, "structure": {"cell": {"a": 5.636}, "sites": [["Rb", "4a", 0, 0, 0], ["F", "4b", 0.5, 0.5, 0.5]], "relaxed_in": "r²SCAN", "starting_structure": "a measured one from the Crystallography Open Database"}, "notes_on_the_results": {"notes": ["Band gap: those U's give 8.67 eV (Quantum ESPRESSO, which checks it, gives 8.70 eV). It is indirect, and the least direct one is 9.10 eV. In plain PBEsol, on the same structure, the gap is 5.60 eV."]}, "run_times": {"this_calculation": ["Octopus, PBEsol ACBN0 self-consistent DFT+U ground state with a second run without U (2 atoms, 4×4×4 k-mesh, 24×24×24 real-space grid): 48 s on 16 vCPUs (AMD EPYC)."]}}